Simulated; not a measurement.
{"formula": "AgZnRhF6", "space_group": "P-31c", "property": "relaxed structure and formation energy", "method": {"name": "r²SCAN", "program": "dft", "known_error": "On oxides and halides in our tests, it missed measured formation enthalpies by 0.07 eV per atom and volumes by 1% on average. Its competing phases and elements may have used any of our builds. Put on one zero, their energies agreed within 0.13 meV per atom in nine of ten, but about one magnetic run in fifty ended in another state."}, "notes": ["A learned potential took the relaxation's first steps, and DFT finished it. No distortion of lower symmetry was looked for, except any that an order of spins or orbitals brings, so the crystal may be unstable against one.", "The hull is built from a list of measured and predicted phases of these elements, in the same method. Most of those were relaxed by a learned potential and then loosely by DFT, which in a few left the potential's cell as it was.", "In our tests the cohesive energies of 22 transition metals missed by 0.4 eV per atom on average, and a compound carries its elements' errors in proportion.", "The formation energy is relative to fcc Ag, hcp Zn, fcc Rh and F₂ molecules.", "Our list of phases has no other structure of this formula, so none was compared.", "r²SCAN puts Cu's and Ag's filled d levels too high, so such a compound's gap is typically 1 to 2 eV too narrow, and can close."], "structure": {"cell": {"a": 5.325, "c": 10.291}, "sites": [["Ag", "2b", 0, 0, 0], ["Zn", "2c", "1/3", "2/3", 0.25], ["Rh", "2d", "2/3", "1/3", 0.25], ["F", "12i", 0.0075, 0.363, 0.6463]], "relaxed_in": "r²SCAN", "before_relaxation": {"source": "a calculated one from the Alexandria database", "space_group": "P-31c", "cell": {"a": 5.441, "c": 10.346}, "sites": [["Ag", "2b", 0, 0, 0], ["Zn", "2c", "1/3", "2/3", 0.25], ["Rh", "2d", "2/3", "1/3", 0.25], ["F", "12i", 0.0084, 0.3648, 0.6455]]}}, "values": {"formation_energy_eV_per_atom": -1.923, "energy_above_hull_meV_per_atom": 19, "cohesive_energy_eV_per_atom": 3.6, "band_gap_eV": 2.22, "gap_is_direct": false, "least_direct_gap_eV": 2.34, "density_g_per_cm3": 5.13, "volume_Å3_per_atom": 14.04, "magnetic_order": "none", "dimensions_of_bonding": 3, "is_polar": false, "nearest_neighbours_Å": {"Rh–F": 1.99, "Zn–F": 2.04, "Ag–F": 2.43}, "neighbours": {"Ag": "6 F at 2.43 Å [AgF₆ octahedron, angles 86 to 94°]", "Zn": "6 F at 2.04 Å [ZnF₆ octahedron, angles 79 to 95°]", "Rh": "6 F at 1.99 Å [RhF₆ octahedron, angles 82 to 94°]", "F": "1 Rh at 1.99 Å, 1 Zn at 2.04 Å (Rh–F–Zn 99°) and 1 Ag at 2.43 Å"}, "shortest_distances_of_other_pairs_Å": {"Zn–Rh": 3.07}, "lowest_mixture_of_other_formulas": [{"formula": "Ag3RhF6", "space_group": "P2_1/c", "share_of_atoms": 0.37, "formation_energy_eV_per_atom": -1.463, "structure_is_by_analogy": true}, {"formula": "ZnF2", "space_group": "P4_2/mnm", "share_of_atoms": 0.333, "formation_energy_eV_per_atom": -2.591, "structure_is_from": "the Materials Project"}, {"formula": "RhF3", "space_group": "R-3c", "share_of_atoms": 0.296, "formation_energy_eV_per_atom": -1.811, "structure_is_from": "the Materials Project"}], "energy_above_that_mixture_meV_per_atom": 19}, "notes_on_the_results": {"notes": ["Through its 6 F, Ag shares corners with 6 Zn and 6 Rh. Through its 6 F, Zn shares edges with 3 Rh, and corners with 6 Ag. Through its 6 F, Rh shares edges with 3 Zn, and corners with 6 Ag.", "No moments survive from a start with parallel spins.", "The band gap is indirect, from Γ to a point near k = (0.45, −0.22, 0.34). The least direct gap lies at a point near k = (0.22, 0.19, 0.44). Here k is in the reciprocal axes of the conventional cell."]}, "run_times": {"relaxation_and_ground_state": ["The learned potential PET-MAD, first guess at the structure, which DFT may not use (18 atoms): 14 s on 4 vCPUs (AMD EPYC).", "r²SCAN single point, 2 runs (18 atoms): 15 s (48 k-points, spin-polarised) and 18 s (196 k-points) on 4 vCPUs (AMD EPYC).", "r²SCAN relaxation (18 atoms, 48 k-points, 6 steps): 15 s on 4 vCPUs (AMD EPYC).", "r²SCAN single point with band energies, 2 runs (18 atoms, 48 k-points): 15 s (bands at 33 k-points) and 17 s (bands at 36 k-points) on 4 vCPUs (AMD EPYC).", "r²SCAN single point with band energies (18 atoms, 48 k-points, bands at 48 k-points): 8 s on 16 vCPUs (AMD EPYC).", "Together these used 8.4 vCPU-minutes."]}}